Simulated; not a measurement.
{"formula": "Ag2CuCoF6", "space_group": "P2_1/c", "property": "Bader charges", "method": {"name": "r²SCAN+U (U = 2.3 eV on Co), with Bader's analysis of the density", "program": "our DFT code", "known_error": "In our tests on over 100 crystals, our DFT code's and VASP's mean charges of an element differed by 0.01 e in the median, and by about 0.3 e at most, in perchlorates, where our DFT code's match a calculation with all the electrons."}, "notes": ["A Bader charge is not an oxidation state: in a salt it's usually smaller, and in an alloy it also counts how the atoms share the space.", "Our own script averages the atoms' charges, and gives any maximum of the density on a bond between two like atoms of a non-metal or metalloid to those atoms.", "The remaining notes are on the crystal's structure and ground state.", "r²SCAN+U can choose the wrong magnetic order, or give one to a crystal that really has none."], "caution": "The crystal's structure or ground state is in some doubt; see the notes after the results.", "values": {"mean_charges_e": {"Ag": 0.8, "Cu": 1.42, "Co": 1.55, "F": -0.76}, "mean_basin_volumes_Å3": {"Ag": 17.9, "Cu": 8.5, "Co": 8.8, "F": 11.9}}, "structure": {"cell": {"a": 5.668, "b": 5.71, "c": 9.491, "beta": 126.08}, "sites": [["Ag", "4e", 0.2599, 0.036, 0.7512], ["Cu", "2a", 0, 0, 0], ["Co", "2d", 0.5, 0, 0.5], ["F", "4e", 0.1586, 0.0169, 0.2391], ["F", "4e", 0.2661, 0.7063, 0.0463], ["F", "4e", 0.3253, 0.2158, 0.0374]], "relaxed_in": "r²SCAN+U (U = 2.3 eV on Co)", "starting_structure": "a calculated one from the Alexandria database"}, "ground_state": {"method": "r²SCAN+U", "program": "our DFT code", "energy_above_hull_meV_per_atom": 15, "magnetic_order": "ferrimagnetic"}, "notes_on_the_results": {"notes": ["The remaining notes are on the crystal's structure and ground state.", "The crystal has moments on Cu, which has no U, and in our tests on such compounds the gap in r²SCAN+U was typically a third of HSE06's."]}, "run_times": {"this_property": ["Our DFT code, r²SCAN+U single point with Bader charges (20 atoms, 150 k-points, spin-polarised): 80 s on 16 vCPUs (Intel Xeon)."]}}